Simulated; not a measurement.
{"formula": "MgRhBi", "space_group": "F-43m", "property": "Bader charges", "method": {"name": "r²SCAN, with Bader's analysis of the density", "program": "our DFT code", "known_error": "In our tests on over 100 crystals, our DFT code's and VASP's mean charges of an element differed by 0.01 e in the median, and by about 0.3 e at most, in perchlorates, where our DFT code's match a calculation with all the electrons."}, "notes": ["A Bader charge is not an oxidation state: in a salt it's usually smaller, and in an alloy it also counts how the atoms share the space.", "Our own script averages the atoms' charges, and gives any maximum of the density on a bond between two like atoms of a non-metal or metalloid to those atoms.", "Electrons between the atoms, as in an electride, count as an atom's unless the density has a maximum there.", "The values leave out spin–orbit coupling."], "values": {"mean_charges_e": {"Mg": 1.57, "Rh": -1.42, "Bi": -0.15}, "mean_basin_volumes_Å3": {"Mg": 6.6, "Rh": 27.2, "Bi": 30.4}}, "structure": {"cell": {"a": 6.356}, "sites": [["Mg", "4a", 0, 0, 0], ["Rh", "4c", 0.25, 0.25, 0.25], ["Bi", "4b", 0.5, 0.5, 0.5]], "relaxed_in": "r²SCAN", "starting_structure": "a calculated one, made by putting other elements into a structure from the Materials Project or the Crystallography Open Database and relaxing it with the learned potential PET-OMat"}, "ground_state": {"method": "r²SCAN", "program": "our DFT code", "energy_above_hull_meV_per_atom": 34, "magnetic_order": "none"}, "run_times": {"this_property": ["Our DFT code, r²SCAN single point with Bader charges (3 atoms, 15×15×15 k-mesh): 9 s on 4 vCPUs (AMD EPYC)."]}}